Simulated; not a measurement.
{"formula": "Cu2InAlTe4", "space_group": "I-42m", "property": "point defect", "of": {"defect": "Mg on Cu's site"}, "method": {"name": "HSE06 supercell at one k-point, with the atoms held where r²SCAN+rVV10 left them after a search in PBEsol, and corrected for its size", "program": "VASP 6.6.1, with our DFT code for the band gap and the permittivities, and pydefect 0.10.1 for the correction"}, "notes": ["Charges from +1 to −1 were calculated, in a supercell of 48 atoms whose images lie 11.4 Å apart. There, at one mean-value k-point, away from Γ, VASP relaxed nine defect structures with PBEsol, and then, with r²SCAN+rVV10, the best at each charge that the defect held. A relaxation stops, often at its first step in the second functional, once it is predicted to gain under 4 meV more in the first or 8 meV in the second, and that gain is counted. One that runs out of steps may have up to 50 meV left. The size correction (after Kumagai and Oba) uses a static permittivity of 11.5 to 12.0 by axis.", "Only the nearest neighbours are listed, so longer bonds may be left out.", "A shallow level's depth isn't the hybrid's own, since the model takes its mass and permittivity from the study in r²SCAN.", "The remaining notes are on the crystal's structure and ground state.", "r²SCAN+rVV10 puts Cu's and Ag's filled d levels too high, so such a compound's gap is typically 0.6 to 1.1 eV too narrow, and can close.", "With spin–orbit coupling a gap in r²SCAN+rVV10 is usually too narrow, so it needn't be nearer the real one than the gap without."], "caution": "Some of these results are doubtful; see the notes after them.", "values": {"host_band_gap_eV": 1.19, "stable_charges": [1, 0], "further_charges_may_be_stable": true, "transition_levels": [{"charges": "+1/0", "above_valence_band_eV": 1.17, "below_conduction_band_eV": 0.02, "kind": "shallow donor"}]}, "structure": {"cell": {"a": 6.1, "c": 12.197}, "sites": [["Cu", "4d", 0, 0.5, 0.25], ["In", "2a", 0, 0, 0], ["Al", "2b", 0, 0, 0.5], ["Te", "8i", 0.2372, 0.2372, 0.3638]], "relaxed_in": "r²SCAN+rVV10", "starting_structure": "a calculated one from the Alexandria database"}, "ground_state": {"method": "r²SCAN+rVV10", "program": "our DFT code", "energy_above_hull_meV_per_atom": 3, "magnetic_order": "none"}, "notes_on_the_results": {"notes": ["VASP then ran HSE06 on two of the defect's structures and on the perfect cell, with the atoms held. Those are the states that were stable in r²SCAN or might become so, and the hybrid hasn't tested any other charge. The valence-band top is the perfect cell's highest level, moved by r²SCAN's step from its k-point to the true top, and the gap of 1.2 eV is HSE06's by our DFT code. These values leave out spin–orbit coupling, which narrows the ground state's gap by 0.16 eV.", "As the Fermi level rises through the gap, the defect's charge goes from +1 to 0. (+1/0) is shallow: no deeper state of its electron was found, and a hydrogen-like model with a calculated band mass of 0.21 free-electron masses binds it by roughly 0.021 eV. No negative state was found to be stable in the gap.", "Counting from the valence-band top, the study from r²SCAN+rVV10's energies, in the same gap, has (+1/0) shallow, about 0.021 eV from the conduction-band bottom by a hydrogen-like model.", "At a charge of +1, it has 4 Te at 2.74 Å, where Cu had 4 Te at 2.57 Å.", "In HSE06 some of the charge is in a band at a charge of 0, so that state is left out.", "At a charge of −1 the extra electrons spread widely from each of the search's usual starting structures that settled in PBEsol, whose conduction band lies too low. So three distorted starting structures were relaxed again at a k-point where that band lies 0.25 eV higher. The lowest structure that kept those electrons localised wasn't the best at that charge back at the usual k-point. A DX centre isn't ruled out.", "These further numbers aren't settled. A state at a charge of 0 isn't counted, since some of the charge is in a band. If it is counted, then by HSE06's own states, at +1 and 0, (+1/0) lies 0.21 eV inside the conduction band. The energy of so spread an electron depends on the cell. At its one k-point, the perfect crystal's lowest empty level lies 0.49 eV above the conduction-band bottom, and the electron gains up to 0.10 eV by exchange with itself."], "on_the_method": {"known_error": "Twenty donors' levels were 0.13 eV from measured ones on average, but the eight deeper than 0.1 eV were 0.3 off and the worst 1.2."}}, "run_times": {"this_property": ["Our DFT code, r²SCAN single point, 2 runs (8 atoms): 9 s (75 k-points) and 13 s (200 k-points) on 4 vCPUs (AMD EPYC).", "Our DFT code, r²SCAN single point with band energies, 3 runs (8 atoms): from 9 s (5×5×5 k-mesh, bands at 7 k-points) to 28 s (5×5×5 k-mesh, bands at 70 k-points) on 4 vCPUs, summing to 46 s.", "Our DFT code, HSE06 single point with band energies (8 atoms, 75 k-points, bands at 2 k-points): 67 s on 16 vCPUs (AMD EPYC).", "Our DFT code, r²SCAN DFPT Γ-point phonons, permittivity and Born charges with their ground state (8 atoms, 200 k-points, further k-points of its own for the field's response): 75 s on 16 vCPUs (AMD EPYC).", "pydefect, finite-size charge corrections, 11 runs: 2 to 3 s each on 4 vCPUs, summing to 31 s.", "Its runs, timed or not, include those on the perfect crystal, and the semilocal search for the defect's structures."]}}